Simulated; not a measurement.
{"fragment": "SiH3SiH2", "formula": "Si2H5", "face": "TiSi(210)", "about": "Part of a network of reactions for the thermal atomic layer deposition of TiSi on itself. The slab was cut from the crystal at rev-vdW-DF2's lattice (a = 6.520, b = 3.632, c = 4.994 Å), and is 8.2 Å thick, with its lowest 56% of atoms held and Si outermost. In rev-vdW-DF2 it had the lowest surface energy of 38 endings of 9 low-index faces that aren't polar, each in its smallest cell, at chemical potentials midway between those of the film's equilibria with its two neighbouring solids. In rev-vdW-DF2's tests of this slab with Cl, CO and an adatom, a finer k-mesh than the energies' moved an energy of adsorption by up to 0.005 eV (0.3%), a wider cell (where the site was the same) by 0.006 eV (0.4%), and more held layers by 0.03 eV (1.6%), where the percentages are of those energies' mean size.", "method": "Plane-wave PAW DFT. rev-vdW-DF2 made the structures and vibrations, from starts that learned potentials proposed, and r²SCAN+rVV10, optB88-vdW and RPBE are single points on those structures. optB88-vdW is close kin to rev-vdW-DF2, so their agreement shows little, and RPBE has no dispersion, so it binds large fragments too weakly. A star marks what is adsorbed. Each fragment is alone in its cell on a clean face, where a film that grows is crowded and rough. Energies are electronic, with no zero-point energy unless they say so. The slab is Ti32Si32, with its lowest 36 atoms held, in a cell of 0.97 nm² by 25 Å, with a dipole correction. Its k-mesh is 2×2 shifted for structures and 3×3 shifted for energies, which are extrapolated from a Gaussian smearing of 0.2 eV. Each energy had a search for lower electronic states. rev-vdW-DF2's also tested for a magnet, and the other methods have spin only where it found one. Free molecules and solids were relaxed in rev-vdW-DF2 too, in cells and meshes of their own, and each method has one cutoff for them and the slab. Atoms count as bonded within 1.22 times the sum of their covalent radii plus 0.1 Å, and hollows of different stacking aren't told apart. Wavenumbers are with the slab held still, so by the reduced mass the stretch of a bond to one of its atoms is too low, by up to about half where that atom is much the lighter.", "search": "The learned potential PET-MAD relaxed 40 starts, which were made by docking it at random sites. It then tried 16 changes to the lowest. Another learned potential relaxed 96 more starts. DFT relaxed 3 of the proposed structures.", "known_errors": ["Against 9 binding energies of H, O and small molecules on Ru, Rh and Ir, derived from measurements, the mean absolute error was 0.33 eV (29% of the mean size) in rev-vdW-DF2, 0.49 (43%) in r²SCAN+rVV10, 0.33 (29%) in optB88-vdW and 0.29 (25%) in RPBE. In rev-vdW-DF2, all of them were too strong. RPBE's error is mostly that of NH₃ and two alkanes, which it binds too weakly or not at all. In rev-vdW-DF2, 7 differences between them of over 0.2 eV (0.61 on average) were 25% off, and 100% had the right sign. So rev-vdW-DF2 missed our pass mark (0.2 eV and 25%, with differences under 50% off and 85% right in sign). Trends between faces are barely tested. No measured case had a halogen, a precursor or a large ligand, or was on Mo or a compound.", "A random 75 early fragments were searched again, about three times as hard and from another seed. In rev-vdW-DF2 that found a state over 0.1 eV lower (3% of a mean formation energy) in 6 of them, by at most 0.8 eV. The larger ones among them had had about 50 to 65 starts on PET-MAD, where later ones have 112."], "first_starts_that_became_something_else_on_PET-MAD": {"SiH2SiH2* + H*": 1}, "formation_energy_eV": {"reaction": "2 SiH4(g) → SiH3SiH2* + 1.5 H2(g)", "rev-vdW-DF2": -1.88, "r²SCAN+rVV10": -1.95, "optB88-vdW": -1.66, "RPBE": -0.88, "range": "1.07 eV, 67% of their mean size (0.29 eV without RPBE)", "signs": "agree"}, "in_rev-vdW-DF2": {"bonded": "Si to 1 Si and 2 Ti (×2); H to 1 Ti (×2)", "bonds_to_the_slab_Å": {"Si1–Si(s)": [2.33], "Si1–Ti(s)": [2.57, 2.62], "H3–Ti(s)": [1.94], "Si4–Ti(s)": [2.68, 2.7], "Si4–Si(s)": [2.83], "H7–Ti(s)": [1.89]}, "own_bonds_Å": {"Si1–H2": 1.5, "Si1–H3": 1.6, "Si1–Si4": 2.64, "Si4–H5": 1.51, "Si4–H6": 1.51, "Si4–H7": 1.62}, "bader_charge_e": -0.74, "bader_charges_e": {"Si1": 0.88, "H2": -0.6, "H3": -0.65, "Si4": 1.55, "H5": -0.64, "H6": -0.64, "H7": -0.63}, "work_function_eV": {"clean": 4.59, "with_it": 4.69}, "d_band_centre_of_the_bonded_atoms_when_clean_eV": 1.03, "largest_move_of_a_slab_atom_Å": 0.16, "wavenumbers_cm-1": "122 180 188 244 279 326 442 472 482 491 636 668 776 902 1237 1288 1474 1549 2041 2062 2111", "poses_and_their_eV_above_it_on_the_structures_mesh": [["Si to 1 Si and 2 Ti (×2); H to 1 Ti (×2)", 0.0], ["Si to 1 Si and 2 Ti (×2); H to 1 Ti (×2)", 0.2], ["Si to 2 Si and 2 Ti; H to 1 Ti (×2); Si to 1 Si and 2 Ti", 0.32]], "structure_Å": "Si1 0.00 0.00 1.43; H2 -0.08 -0.46 2.86; H3 1.42 0.74 1.53; Si4 -2.54 0.71 1.63; H5 -2.05 1.70 2.66; H6 -2.85 -0.53 2.42; H7 -4.06 1.25 1.50; Ti(s) -1.33 0.30 -0.74; Ti(s) 1.87 0.48 -0.34; Si(s) 0.28 -1.76 -0.06; Ti(s) -4.12 1.55 -0.36; Si(s) -1.99 2.93 -0.05"}, "run_times": ["a search for a fragment's poses with the learned potential PET-MAD (71 atoms): 190 s on 16 vCPUs (Intel Xeon).", "relaxations with a learned potential, and not DFT (71 atoms): 12 s on one shared H100.", "rev-vdW-DF2 relaxation of a slab, 4 runs (64 to 71 atoms): 52 to 143 s each on 16 vCPUs (AMD EPYC, Intel Xeon).", "rev-vdW-DF2 single point on a slab, with a search for lower electronic states, 3 runs (64 to 71 atoms): 60 to 227 s each on 16 vCPUs (AMD EPYC, Intel Xeon).", "r²SCAN+rVV10 single point on a slab, with a search for lower electronic states, 2 runs (64 to 71 atoms): 102 to 346 s each on 16 vCPUs (AMD EPYC, Intel Xeon).", "optB88-vdW single point on a slab, with a search for lower electronic states, 2 runs (64 to 71 atoms): 41 to 72 s each on 16 vCPUs (Intel Xeon).", "RPBE single point on a slab, with a search for lower electronic states, 2 runs (64 to 71 atoms): 27 to 32 s each on 16 vCPUs (AMD EPYC, Intel Xeon).", "rev-vdW-DF2 force constants of an adsorbate by finite differences in the DFT code, 2 runs (71 atoms): 279 to 369 s each on 16 vCPUs (AMD EPYC, Intel Xeon)."]}